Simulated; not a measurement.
{"title": "A matched pair for the selective deposition of HfO₂: Hf(NEtMe)₄, with no inhibitor, on NiAl(110) and on SiO₂", "precursor": "Hf(NEtMe)₄ [tetrakis(ethylmethylamido)hafnium]", "series": ["Selective deposition: Hf(NEtMe)₄ [tetrakis(ethylmethylamido)hafnium], with no inhibitor, on two surfaces. The first is each member in turn, and the second is amorphous SiO₂ with 4.1 OH per nm²", "Selective deposition: each precursor, with no inhibitor, on two surfaces. The first is bare NiAl(110), and the second is amorphous SiO₂ with 4.1 OH per nm²"], "method": "Plane-wave PAW DFT, on periodic slabs. Learned potentials quenched any glass and proposed the poses and paths, and r²SCAN+rVV10 refined the lowest, so it gives the structures, bond lengths and charges. The other functionals' energies are single points on those structures, with hybrids only where the slab has a gap. A lower pose or path may exist, and only a few sorts of first reaction were searched.", "known_errors": "Such calculations failed our test of whether they predict a measured selectivity. A kinetic rule, which we fixed beforehand, turned their energies into a call of growth on one surface, on the other, or with no selectivity. It was right for 22 of 50 published cases (44%), where always saying “no selectivity” is right for 25. Of the 25 selective cases it got 6 and had 3 backwards, and it called 9 of the other 25 selective. Where all the functionals agreed it was right for 19 of 38. On 24 further cases it got 11, as does that same guess. This tests the slabs, the energies and that rule together, and says nothing of any one energy's accuracy. The simpler comparisons of rates that are given here weren't tested themselves, and neither they nor the methods' agreement should be read as a forecast of whether or where a film grows. Each surface is one small, ideal patch, which is taken to stay as it is. A rate is that of the most reactive site that was found, however scarce, so a face with few such sites can seem as reactive as one with many. Steps, grain boundaries, dirt, later reactions, the precursor's decomposition in the gas and the growth of nuclei are left out, so a ratio of first steps' rates isn't a film's selectivity. This method's transition states missed our check against measurements: r²SCAN+rVV10 put 18 of 19, mostly of small molecules on silicon and metals, lower against the gas than experiments do, and was off by 0.38 eV on average (76% of their mean size, or 3.7 decades in a rate at 250 °C), and rev-vdW-DF2 by 0.30 eV (59%). A second check judged r²SCAN+rVV10's mean errors by pass marks that we fixed beforehand. Its measurements are mostly of small molecules, and its desorptions mostly of weakly bound ones, near 200 K. The 55 free-energy barriers to desorption from metals were 22% off, mostly too high, which passes, but is no better than guessing one value for all (rev-vdW-DF2 was 30% off, mostly too low, and misses). Without Au and Ag r²SCAN+rVV10's error is 32%, which would miss. The 31 on bare oxides and graphite were 18% off, which passes (rev-vdW-DF2 was 29% off, and misses). The 20 prefactors of desorption were 1.5 decades off, mostly too high, which only just passes, but is no better than guessing one value for all. The 16 free-energy barriers to a first reaction on metals were 26% off, mostly too low, which misses (rev-vdW-DF2 was 26% off, mostly too low, and misses). The 14 free-energy barriers to a layer's decomposition on metals were 51% off, mostly too high, which misses, and is no better than guessing one value for all (rev-vdW-DF2 was 50% off, and misses). The worst was four times too high, in a perfect layer that left its fragments no free site, and 3 more layers gave no value. The 10 chances that a precursor reacts at a collision were 4.2 decades off, too high in 8, which misses, and is no better than guessing one value for all (rev-vdW-DF2 was 4.0 decades off, too high in 8, and misses). About half of those references are our estimates from the dose that saturates a face, whereas the calculation is for its best site. The 12 chances that H₂ or CH₄ reacts at a collision with a metal were 1.6 decades off, too high in 12, which passes (rev-vdW-DF2 was 1.0 decades off, too high in 10, and passes). The 43 full layers' densities were 27% off, which misses. On metals the outcome was right for 42 of 43 molecules that react on heating, and 18 of 27 that leave whole, which misses. Another 5 of its slowest cases hadn't ended. No rate was checked for a precursor of Mo, Ru or Hf, on a native oxide, or for any precursor on a layer. The SiO₂ slab isn't in its lowest form. The values here count from the slab as it was prepared, unless they say otherwise.", "definitions": "Energies are electronic ones, in eV, with no zero-point term. A binding energy, a top and a reaction energy count from the surface and the molecule apart, and are negative where they lie lower. A reaction's top is its highest saddle, or what stands in for one, and its products may lie higher still. Its barrier is that top above the whole molecule's bound state, as it's given. No barrier was searched between that state and the gas or a path's start, so the desorption barrier is taken as the binding's size. A reaction's values are those of the site where its path was followed, and its product may lie lower at another. A table of the fastest reaction's rates takes each method's own fastest at each temperature. A star marks what is bound to the surface, and ·H a molecule or ligand that has taken up a hydrogen.", "rates": {"about": "Rates are by transition-state theory, from each named method's energies on r²SCAN+rVV10's structures, with a value for each temperature. The spread is the range of the methods' logarithms. rev-vdW-DF2 and optB88-vdW are close kin, so their agreement shows little. Gases are ideal, with their translation, rigid rotation, symmetry number and spin. Calculated vibrations are r²SCAN+rVV10's harmonic ones, of the whole molecule and of the surface's light atoms that it engages. A small imaginary one counts as real, and any under 50 cm⁻¹ is raised to that. Estimated vibrations come from a rule of ours, which turns a gas's rigid motions into soft vibrations and is fitted to calculated ones, so their prefactors are only typical ones. On 919 calculated states, most of them outside that fit, it misses the free energy's thermal part by 12% on average (about 13-fold in a rate at 280 °C), and by far more with bulky ligands, so it's shifted to match a like calculated state where there is one. Every site is taken to cover 0.2 nm², to match the calculated one, to ignore its neighbours and to trap each molecule that strikes it while it's empty. Desorption follows from that by detailed balance. “At once” marks a constant over kT/h, about 10¹³ s⁻¹, where this theory fails and no spread is given. A reaction's rate is how fast an unreacted site is converted for good, if that were its only reaction. A product can fall back until its by-product leaves, or until a further step uses it up, which is assumed to take a second. Only the time that a site spends unreacted is counted, so a rate can exceed that step's. A reaction with no barrier, whose product lies below the bound molecule, is taken straight from the gas, with no wait as that molecule, so its rate is an upper limit. An H atom that splits off an arriving molecule on a metal is assumed not to return. The rate includes the wait for a molecule, so it can't exceed the collisions, and methods that all reach that limit may still differ on the barrier. Tunnelling, other conformers and a weakly bound molecule's free gliding are left out, so the spread isn't the whole error. These are single steps on an ideal face, and not rates of growth.", "celsius": [150, 250, 350], "pressures_Pa": {"precursor": 10}}, "surfaces": {"NiAl(110)": {"is": "bare NiAl(110)", "work_function_eV": {"r²SCAN+rVV10": 4.87}}, "SiO₂": {"is": "amorphous SiO₂ with 4.1 OH per nm²", "note": "This is one patch of 1.5 nm² of one glass, whose sites differ from each other and from other patches'. It has strained small rings, and hollows about 5 Å deep.", "slab's_band_edges_from_the_vacuum_eV": {"r²SCAN+rVV10": {"highest_filled": -8.15, "lowest_empty": -1.93}, "HSE06-D3(BJ)": {"highest_filled": -9.09, "lowest_empty": -1.75}}}}, "precursor_on_the_clean_surfaces": {"NiAl(110)": {"cell": "0.92 nm², 64 atoms before the gas, 3×3 k-points and 510 eV", "doubts": ["Some of these results are doubtful; see the notes after them."], "whole_molecule": {"held_by": "2 bonds between its N and the face's Al, 2 bonds between its Hf and the face's Al and 2 bonds between its Hf and the face's Ni", "shortest_distances_Å": {"its N to the face's Al": 2.02, "its Hf to the face's Al": 3.13, "its Hf to the face's Ni": 3.1}, "its_most_stretched_bond": "Hf–N, by 12%", "bader_charge_of_the_bound_molecule_e": -0.49, "binding_energy_eV": {"r²SCAN+rVV10": -2.2, "rev-vdW-DF2": -1.97, "optB88-vdW": -2.27, "spread": "0.30 eV (14%)"}, "vibrations": "calculated", "desorption": {"log10_prefactor_per_second_at_250_C": 23.3, "log10_rate_constant_per_second": {"r²SCAN+rVV10": [-1.5, 3.3, 6.5], "rev-vdW-DF2": [1.2, 5.5, 8.3], "optB88-vdW": [-2.4, 2.6, 5.9], "spread": [3.6, 2.9, 2.4]}}}, "fastest_reaction_by_r²SCAN+rVV10_at_250_C": {"equation": "Hf(NEtMe)₄ → C₁₂H₃₁HfN₄* + H*, by C–H scission", "doubts": ["Some of these results are doubtful; see the notes after them."], "sort": "scission of one of its C–H bonds", "lengths_at_its_top_Å": {"C–H, parting": 1.67}, "bader_charge_of_the_gas's_atoms_at_its_end_e": -0.26, "barrier_eV": {"r²SCAN+rVV10": 0.82, "rev-vdW-DF2": 0.85, "optB88-vdW": 0.92, "spread": "0.10 eV (12%)"}, "top_eV": {"r²SCAN+rVV10": -1.37, "rev-vdW-DF2": -1.12, "optB88-vdW": -1.35, "spread": "0.25 eV (18%)"}, "reaction_energy_eV": {"r²SCAN+rVV10": -1.77, "rev-vdW-DF2": -1.43, "optB88-vdW": -1.66, "spread": "0.34 eV (19%)"}, "vibrations": "calculated and estimated", "log10_prefactor_per_second_at_250_C": 13.4, "notes_on_the_results": {"doubts": ["By r²SCAN+rVV10 at 250 °C its H could return within a second, so its rate holds only if that H is carried off.", "On its path the molecule comes near its periodic image, so the values include that contact."]}}, "log10_rate_of_the_fastest_reaction_per_site_per_second": {"r²SCAN+rVV10": [4.1, 4.1, 4.0], "rev-vdW-DF2": [4.1, 4.0, 3.3], "optB88-vdW": [3.8, 4.0, 4.0], "spread": [0.3, 0.1, 0.7]}, "other_reactions": [{"equation": "Hf(NEtMe)₄ → Hf(NEtMe)₃* + NEtMe*", "doubts": ["Some of these results are doubtful; see the notes after them."], "r²SCAN+rVV10": {"top_eV": -1.66, "reaction_energy_eV": -1.89}, "notes_on_the_results": {"doubts": ["At 250 °C its product mostly falls back.", "On its path the molecule comes near its periodic image, so the values include that contact."]}}], "notes_on_the_results": {"doubts": ["The bound molecule comes within 2.1 Å of its periodic image, so its energy includes that contact."]}}, "SiO₂": {"cell": "1.45 nm², 101 atoms before the gas, 1×1 k-points and 540 eV", "whole_molecule": {"held_by": "1 bond between its N and the face's Si, 1 bond between its Hf and the face's O and 1 hydrogen bond between its N and the face's H", "shortest_distances_Å": {"its N to the face's Si": 1.88, "its Hf to the face's O": 2.26, "its N to the face's H": 1.71}, "its_most_stretched_bond": "Hf–N, by 10%", "bader_charge_of_the_bound_molecule_e": 0.15, "binding_energy_eV": {"r²SCAN+rVV10": -1.71, "rev-vdW-DF2": -1.52, "optB88-vdW": -1.96, "HSE06-D3(BJ)": -1.72, "ωB97M-V": -1.78, "spread": "0.44 eV (26%)"}, "vibrations": "calculated", "desorption": {"log10_prefactor_per_second_at_250_C": 22.7, "log10_rate_constant_per_second": {"r²SCAN+rVV10": [4.2, 7.7, 10.1], "rev-vdW-DF2": [6.4, 9.5, 11.6], "optB88-vdW": [1.2, 5.3, 8.1], "HSE06-D3(BJ)": [4.0, 7.6, 10.0], "ωB97M-V": [3.2, 7.0, 9.5], "spread": [5.2, 4.2, 3.5]}}}, "fastest_reaction_by_r²SCAN+rVV10_at_250_C": {"equation": "O–H* + Hf(NEtMe)₄ → O–Hf(NEtMe)₃* + HNEtMe, with further changes of bonds", "doubts": ["Some of these results are doubtful; see the notes after them."], "sort": "exchange of its NEtMe with the face's O–H", "reaction_energy_with_the_by_product_in_the_gas_eV": {"r²SCAN+rVV10": -2.05, "rev-vdW-DF2": -2.0, "optB88-vdW": -2.23, "HSE06-D3(BJ)": -2.17, "ωB97M-V": -2.01, "spread": "0.23 eV (11%)"}, "desorption_barrier_of_the_by_product_eV": {"r²SCAN+rVV10": 1.4, "rev-vdW-DF2": 1.27, "optB88-vdW": 1.49, "HSE06-D3(BJ)": 1.35, "ωB97M-V": 1.51, "spread": "0.24 eV (17%)"}, "vibrations": "calculated", "notes_on_the_results": {"doubts": ["No barrier was found on the path to its product, so its rate is an upper limit.", "Bonds other than its own changed too, and the energies include that."]}}, "log10_rate_of_the_fastest_reaction_per_site_per_second": {"r²SCAN+rVV10": [4.1, 4.1, 4.0], "rev-vdW-DF2": [4.1, 4.1, 4.0], "optB88-vdW": [4.1, 4.1, 4.0], "HSE06-D3(BJ)": [4.1, 4.1, 4.0], "ωB97M-V": [4.1, 4.1, 4.0], "spread": [0.0, 0.0, 0.0]}}}, "comparison": {"about": "These are calculated steps on ideal slabs, and no forecast of whether or where a film grows, even where the methods agree. A rule that we built on such steps called 22 of 50 published cases of selective deposition rightly (44%), where always saying “no selectivity” gets 25. What follows comes from the same states as the rates above. The precursor's uptake is how often an empty site gains it for at least a second. Where the bound molecule stays that long, every collision is assumed to count, less any that a calculated saddle before that state turns back. Otherwise it's the collisions times the chance of its likeliest reaction that leaves its central atom there. It has a range where a product can fall back or carry that atom off, or where the whole molecule, if it ignored its neighbours, would fill most sites but leaves within a second, as the further step that uses that state up takes a second or no time. Where r²SCAN+rVV10 has a by-product leave within that second, its calculated exit is the further step, and gives no range.", "log10_of_the_precursor's_uptake_on_NiAl(110)_over_that_on_SiO₂": {"r²SCAN+rVV10": [0.0, 0.0, 0.0], "rev-vdW-DF2": [0.0, 0.0, -0.7], "optB88-vdW": [0.0, 0.0, 0.0], "spread": [0.0, 0.0, 0.7]}, "at_250_C": "By r²SCAN+rVV10, on NiAl(110) the precursor is taken up by reacting (Hf(NEtMe)₄ → C₁₂H₃₁HfN₄* + H*, by C–H scission), at about 10^4 s⁻¹. On NiAl(110) that holds only if the H that it loses doesn't return. On SiO₂ the precursor is taken up by reacting (O–H* + Hf(NEtMe)₄ → O–Hf(NEtMe)₃* + HNEtMe, with further changes of bonds), at about 10^4 s⁻¹. On SiO₂ DFT didn't search for a barrier on the way to that path's start, so the rate may be too high. Its calculated uptake is within tenfold on the two by all 3 methods. It's over 1 s⁻¹ on both by all 3 methods."}}